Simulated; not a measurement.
{"formula": "BaNb0.25Ti0.75O3", "space_group": "Pm-3m", "property": "random alloy", "of": {"alloy": "BaNb1-xTixO3", "x": 0.75}, "method": {"name": "r²SCAN on a special quasirandom cell of 80 atoms, at 0 K and without the entropy of mixing", "program": "The DFT code, and icet 4.0 for the arrangement", "known_error": "We have no test on such alloys, and in our tests on eight alloys of two metals, the mixing energy missed the measured or fitted one by 17 meV per atom on average, and by 48 in Cu–Au."}, "notes": ["In our tests two codes' mixing energies differed by up to 1.3 meV per atom, which here would be 0.03 eV in the interaction parameter.", "In our tests on metals, r²SCAN made strong magnets' moments 14% too large on average, and gave moments to many that have no magnetic order, which can also shift a mixing energy.", "Without a U, r²SCAN's gap in a compound with moments on an open d shell can be several times too narrow, or missing.", "The cell holds only 4 Nb atoms, so it is a rough stand-in for a random alloy.", "The distances are means over each shared site's 6 nearest atoms.", "The formation energy is relative to bcc Ba, ω-Ti (lower in r²SCAN than its usual form), bcc Nb and O₂ molecules."], "caution": "Some of these results are doubtful; see the notes after them.", "values": {"mixing_energy_meV_per_atom": -17.2, "interaction_parameter_eV_per_shared_site": -0.46, "formation_energy_eV_per_atom": -3.346, "net_spin_moment_μB_per_atom": 0.01, "mean_sizes_of_spin_moments_in_atomic_spheres_μB": {"Ti": 0.05}, "density_g_per_cm3": 6.23, "volume_Å3_per_atom": 13.04, "volume_above_vegards_law_percent": 0.3, "mean_nearest_neighbour_distances_Å": {"Nb–O": 2.01, "Ti–O": 2.01}}, "structure": {"cell": {"a": 4.024}, "sites": [["Ba", "1a", 0, 0, 0], [{"Nb": 0.25, "Ti": 0.75}, "1b", 0.5, 0.5, 0.5], ["O", "3c", 0, 0.5, 0.5]], "relaxed_in": "r²SCAN", "starting_structure": "one between the relaxed BaNbO3 and BaTiO3, both begun in the structure of BaNbO3, which is a calculated one from the Materials Project"}, "ground_state": {"method": "r²SCAN", "program": "dft", "energy_above_hull_meV_per_atom": 1}, "notes_on_the_results": {"notes": ["The cell has no gap in r²SCAN, so HSE06 wasn't run.", "By a learned potential, BaTiO3 would distort in this structure and gain 15 meV per atom. Its energy and volume leave that out, while the alloy's cell was free to distort, so the mixing energy may be too low, and the departure from Vegard's law may be the distortion's.", "Among measured and predicted phases the hull is of Ba3Ti2NbO9 (P-3m1) and BaTiO3 (R3m), and lies 18 meV per atom below the end members in this structure, from which the mixing energy is taken.", "The mixing energy takes the end members on their usual meshes, and would be −16.9 meV per atom with them on the cell's own k-points. In our tests on small cells of metals, the k-points left errors of up to 4 meV per atom in the mixing energy.", "Neither end member was found to have moments, and the cell was started with parallel spins on Nb. Another cell, which was started without spin, gave a mixing energy of −17.2 meV per atom, at x = 0.75. No other start was tried, so a lower state may exist.", "The structure is the supercell's average, in BaNbO3's symmetry, and the atoms lie up to 0.07 Å from its sites. A learned potential took the relaxation's first steps, and DFT finished it."]}, "run_times": {"this_property": ["The learned potential PET-MAD, first guess at the structure, which DFT may not use, 2 runs (5 atoms): 8 to 18 s each on 4 vCPUs (AMD EPYC).", "r²SCAN single point, 9 runs: from 4 s (5 atoms, 256 k-points, light settings) to 10 s (10 atoms, 128 k-points, spin-polarised, light settings) on 4 vCPUs (Intel Xeon), summing to 63 s.", "r²SCAN relaxation (5 atoms, 9×9×9 k-mesh, 4 steps): 6 s on 4 vCPUs (Intel Xeon).", "r²SCAN single point with band energies (5 atoms, 686 k-points, bands at 140 k-points): 8 s on 4 vCPUs (Intel Xeon).", "r²SCAN single point, 4 runs (5 atoms): from 5 s (686 k-points) to 9 s (12×12×12 k-mesh) on 4 vCPUs, summing to 31 s.", "r²SCAN single point, 2 runs (80 atoms, 108 k-points): 6.8 min and 15 min (spin-polarised) on 16 vCPUs (Intel Xeon).", "r²SCAN relaxation (5 atoms, 128 k-points, 4 steps): 9 s on 4 vCPUs (Intel Xeon).", "r²SCAN relaxation, 3 runs (80 atoms, 60 k-points, 6 steps): from 7.6 min to 39 min (spin-polarised) on 16 vCPUs (Intel Xeon), summing to 75 min.", "r²SCAN single point with band energies, 2 runs (5 atoms, 128 k-points): 5 s (bands at 44 k-points) and 5 s (bands at 4 k-points) on 4 vCPUs (Intel Xeon).", "The learned potential PET-OMat, relaxations of the shaken end members, with the choice of their supercell (80 atoms): 56 s on 4 vCPUs (AMD EPYC).", "icet and the learned potential PET-OMat, search for a special quasirandom structure, and its relaxation to start DFT from (80 atoms): 36 s on 4 vCPUs (AMD EPYC).", "Together these used 26 vCPU-hours.", "Its runs, timed or not, include those on its pure end members."]}}